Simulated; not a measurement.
{"formula": "Mg(HSO4)2", "space_group": "P2_1/c", "property": "phonon spectrum", "method": {"name": "harmonic phonons by finite displacements in r²SCAN", "program": "The DFT code for the forces and phonopy 4.13 for the interpolation, with our own scripts for the force constants and sums", "known_error": "In our tests of r²SCAN on insulators without moments, the highest optical frequency at Γ, without any longitudinal shift, was typically 1.3% from the measured one (91 crystals) and the entropy at 298 K 1.2% (62), with nine in ten within about 6 and 4%, but one soft polar mode was 30% too low."}, "notes": ["The force constants are from frozen waves at 8 distinct wavevectors, on a superlattice that is at least 9 Å across.", "The LO–TO splitting is from Born charges and ε∞ found by perturbation theory with r²SCAN.", "The optical frequencies at Γ are without the shift of the longitudinal modes.", "The sums over the modes are given whether or not the crystal survives to each temperature, and leave out anharmonicity and thermal expansion.", "On a superlattice under 10 Å across the displacements at 0 K may be off by 5% or more.", "An instability between the calculated wavevectors could be missed, as could a weak one to a uniform strain.", "The Debye temperature is that of a Debye spectrum with the same mean frequency, and can lie far from the usual one, which rests on the sound waves.", "The dispersion's lines are in the reciprocal axes of the conventional cell, and run from Γ up to the wave that doubles the primitive cell. A point with * is interpolated, which is least sure for the lowest branches, and can make a real mode imaginary. At ζ = 0 the longitudinal modes have their shift for that direction. On a superlattice under 10 Å across, a low mode with * can be off by half or more, as one was in our test of HfVGe. Here the interpolation may well make the lowest modes too soft.", "Wavevectors q are in the reciprocal axes of the conventional cell.", "The remaining notes are on the crystal's structure and ground state.", "The gap in r²SCAN is typically 20 to 30% too narrow, by our tests."], "caution": "Some of these results are doubtful; see the notes after them.", "values": {"has_imaginary_modes": false, "highest_frequency_cm-1": 3358, "optical_frequencies_at_gamma_cm-1": [62, 65, 89, 90, 115, 119, 125, 138, 140, 155, 160, 164, 165, 166, 169, 190, 193, 212, 217, 217, 266, 290, 297, 316, 316, 348, 368, 393, 413, 414, 422, 430, 433, 435, 445, 558, 562, 566, 572, 572, 573, 580, 582, 598, 600, 610, 611, 624, 634, 638, 648, 887, 893, 894, 919, 1081, 1089, 1092, 1117, 1151, 1190, 1196, 1215, 1221, 1244, 1249, 1251, 1260, 1288, 1322, 1372, 3280, 3283, 3317, 3343], "highest_longitudinal_frequency_at_gamma_cm-1": 3358, "frequencies_at_zone_boundary_cm-1": {"q = (1/2, 0, 0)": [55, 75, 91, 95, 102, 109, 112, 124, 131, 132, 135, 148, 155, 155, 164, 172, 176, 178, 180, 199, 199, 210, 216, 257, 293, 301, 307, 327, 349, 360, 398, 413, 418, 419, 429, 432, 440, 444, 555, 561, 569, 573, 574, 574, 580, 584, 591, 606, 615, 619, 620, 639, 649, 659, 887, 890, 902, 921, 1077, 1084, 1099, 1111, 1150, 1173, 1195, 1212, 1246, 1253, 1268, 1274, 1289, 1310, 1343, 1363, 3278, 3286, 3318, 3339], "q = (0, 1/2, 0)": [56, 56, 61, 61, 96, 96, 117, 117, 127, 127, 135, 135, 146, 146, 154, 154, 165, 165, 194, 194, 199, 199, 239, 239, 306, 306, 324, 324, 363, 363, 404, 404, 420, 420, 433, 433, 444, 444, 565, 565, 566, 566, 574, 574, 579, 579, 602, 602, 612, 612, 627, 627, 647, 647, 889, 889, 916, 916, 1092, 1092, 1111, 1111, 1166, 1166, 1209, 1209, 1238, 1238, 1262, 1262, 1296, 1296, 1347, 1347, 3299, 3299, 3344, 3344], "q = (0, 0, 1/2)": [58, 58, 62, 62, 84, 84, 95, 95, 117, 117, 141, 141, 149, 149, 160, 160, 171, 171, 189, 189, 208, 208, 243, 243, 305, 305, 316, 316, 372, 372, 406, 406, 417, 417, 432, 432, 442, 442, 556, 556, 572, 572, 578, 578, 581, 581, 595, 595, 614, 614, 626, 626, 649, 649, 892, 892, 917, 917, 1084, 1084, 1112, 1112, 1179, 1179, 1206, 1206, 1232, 1232, 1245, 1245, 1280, 1280, 1370, 1370, 3282, 3282, 3329, 3329], "q = (1/2, 1/2, 0)": [62, 62, 76, 76, 96, 96, 124, 124, 128, 128, 144, 144, 154, 154, 167, 167, 178, 178, 196, 196, 216, 216, 231, 231, 300, 300, 308, 308, 348, 348, 404, 404, 414, 414, 436, 436, 445, 445, 566, 566, 572, 572, 574, 574, 579, 579, 603, 603, 606, 606, 638, 638, 653, 653, 890, 890, 911, 911, 1088, 1088, 1094, 1094, 1175, 1175, 1182, 1182, 1257, 1257, 1271, 1271, 1312, 1312, 1342, 1342, 3299, 3299, 3315, 3315], "q = (0, 1/2, 1/2)": [64, 64, 74, 74, 81, 81, 109, 109, 124, 124, 137, 137, 142, 142, 159, 159, 170, 170, 190, 190, 205, 205, 244, 244, 295, 295, 313, 313, 360, 360, 413, 413, 413, 413, 433, 433, 447, 447, 560, 560, 569, 569, 575, 575, 582, 582, 596, 596, 615, 615, 627, 627, 649, 649, 891, 891, 917, 917, 1089, 1089, 1111, 1111, 1186, 1186, 1190, 1190, 1232, 1232, 1249, 1249, 1316, 1316, 1346, 1346, 3310, 3310, 3315, 3315], "q = (1/2, 1/2, 1/2)": [66, 66, 88, 88, 102, 102, 111, 111, 118, 118, 151, 151, 158, 158, 170, 170, 176, 176, 197, 197, 200, 200, 238, 238, 298, 298, 317, 317, 351, 351, 403, 403, 411, 411, 433, 433, 448, 448, 561, 561, 572, 572, 578, 578, 581, 581, 603, 603, 604, 604, 640, 640, 655, 655, 899, 899, 902, 902, 1090, 1090, 1092, 1092, 1177, 1177, 1177, 1177, 1253, 1253, 1294, 1294, 1311, 1311, 1330, 1330, 3300, 3300, 3315, 3315], "q = (1/2, 0, 1/2)": [84, 84, 99, 99, 105, 105, 112, 112, 123, 123, 153, 153, 156, 156, 164, 164, 169, 169, 189, 189, 211, 211, 237, 237, 301, 301, 311, 311, 355, 355, 403, 403, 416, 416, 430, 430, 443, 443, 558, 558, 572, 572, 576, 576, 584, 584, 600, 600, 616, 616, 630, 630, 658, 658, 895, 895, 906, 906, 1081, 1081, 1104, 1104, 1158, 1158, 1205, 1205, 1250, 1250, 1276, 1276, 1308, 1308, 1344, 1344, 3282, 3282, 3329, 3329]}, "dispersion_cm-1": {"(ζ, 0, 0)": {"ζ = 0": [0, 0, 0, 62, 65, 89, 90, 117, 119, 125, 138, 140, 155, 160, 165, 166, 166, 175, 190, 193, 213, 217, 217, 266, 290, 297, 316, 340, 348, 393, 410, 413, 414, 422, 430, 433, 437, 445, 558, 562, 565, 573, 573, 580, 582, 582, 598, 603, 610, 611, 624, 634, 648, 660, 887, 893, 894, 919, 1081, 1089, 1092, 1117, 1155, 1190, 1196, 1215, 1221, 1249, 1251, 1260, 1288, 1296, 1359, 1372, 3280, 3283, 3317, 3358], "ζ = 1/4*": [40, 62, 71, 81, 89, 94, 107, 108, 121, 136, 139, 149, 153, 163, 164, 169, 171, 174, 182, 191, 192, 212, 237, 237, 307, 307, 317, 335, 346, 365, 406, 411, 416, 419, 430, 433, 437, 446, 557, 559, 563, 573, 576, 577, 578, 585, 593, 601, 614, 620, 630, 630, 648, 660, 885, 893, 897, 920, 1081, 1083, 1098, 1115, 1152, 1184, 1201, 1208, 1242, 1243, 1250, 1286, 1287, 1291, 1359, 1361, 3279, 3285, 3318, 3348], "ζ = 1/2": [55, 75, 91, 95, 102, 109, 112, 124, 131, 132, 135, 148, 155, 155, 164, 172, 176, 178, 180, 199, 199, 210, 216, 257, 293, 301, 307, 327, 349, 360, 398, 413, 418, 419, 429, 432, 440, 444, 555, 561, 569, 573, 574, 574, 580, 584, 591, 606, 615, 619, 620, 639, 649, 659, 887, 890, 902, 921, 1077, 1084, 1099, 1111, 1150, 1173, 1195, 1212, 1246, 1253, 1268, 1274, 1289, 1310, 1343, 1363, 3278, 3286, 3318, 3339]}, "(0, ζ, 0)": {"ζ = 0": [0, 0, 0, 62, 65, 89, 90, 115, 120, 125, 138, 144, 155, 162, 163, 165, 166, 169, 193, 197, 212, 217, 217, 266, 297, 297, 316, 332, 365, 368, 393, 413, 416, 422, 430, 435, 442, 445, 560, 562, 565, 572, 573, 573, 582, 585, 598, 600, 611, 613, 624, 638, 640, 648, 887, 893, 911, 919, 1089, 1092, 1104, 1117, 1151, 1190, 1196, 1221, 1244, 1245, 1251, 1260, 1288, 1296, 1322, 1372, 3280, 3317, 3343, 3346], "ζ = 1/4*": [33, 36, 63, 67, 70, 92, 93, 115, 118, 129, 135, 141, 152, 152, 163, 164, 167, 173, 190, 197, 200, 209, 224, 256, 302, 302, 320, 328, 364, 366, 397, 411, 417, 422, 430, 439, 439, 446, 562, 563, 565, 570, 573, 575, 579, 583, 599, 605, 607, 615, 623, 634, 642, 649, 888, 891, 913, 919, 1090, 1092, 1106, 1115, 1155, 1181, 1200, 1219, 1241, 1241, 1255, 1267, 1279, 1314, 1320, 1366, 3286, 3312, 3344, 3345], "ζ = 1/2": [56, 56, 61, 61, 96, 96, 117, 117, 127, 127, 135, 135, 146, 146, 154, 154, 165, 165, 194, 194, 199, 199, 239, 239, 306, 306, 324, 324, 363, 363, 404, 404, 420, 420, 433, 433, 444, 444, 565, 565, 566, 566, 574, 574, 579, 579, 602, 602, 612, 612, 627, 627, 647, 647, 889, 889, 916, 916, 1092, 1092, 1111, 1111, 1166, 1166, 1209, 1209, 1238, 1238, 1262, 1262, 1296, 1296, 1347, 1347, 3299, 3299, 3344, 3344]}, "(0, 0, ζ)": {"ζ = 0": [0, 0, 0, 62, 65, 89, 90, 116, 119, 125, 138, 140, 155, 160, 164, 165, 166, 171, 190, 193, 214, 217, 217, 266, 290, 306, 316, 317, 348, 393, 401, 413, 414, 425, 430, 433, 436, 445, 558, 562, 566, 573, 573, 577, 580, 582, 598, 602, 610, 611, 624, 634, 645, 648, 893, 894, 915, 919, 1081, 1089, 1104, 1117, 1168, 1190, 1196, 1215, 1221, 1244, 1249, 1251, 1260, 1288, 1370, 1372, 3280, 3283, 3317, 3344], "ζ = 1/4*": [31, 37, 48, 66, 69, 83, 92, 112, 119, 122, 138, 142, 147, 157, 161, 165, 167, 177, 190, 191, 200, 215, 232, 255, 297, 308, 315, 317, 354, 388, 402, 411, 414, 422, 430, 435, 437, 445, 557, 558, 571, 572, 574, 579, 580, 581, 597, 598, 611, 614, 623, 631, 647, 649, 892, 893, 916, 919, 1082, 1087, 1107, 1116, 1170, 1190, 1195, 1214, 1224, 1241, 1244, 1247, 1270, 1286, 1370, 1371, 3281, 3283, 3320, 3339], "ζ = 1/2": [58, 58, 62, 62, 84, 84, 95, 95, 117, 117, 141, 141, 149, 149, 160, 160, 171, 171, 189, 189, 208, 208, 243, 243, 305, 305, 316, 316, 372, 372, 406, 406, 417, 417, 432, 432, 442, 442, 556, 556, 572, 572, 578, 578, 581, 581, 595, 595, 614, 614, 626, 626, 649, 649, 892, 892, 917, 917, 1084, 1084, 1112, 1112, 1179, 1179, 1206, 1206, 1232, 1232, 1245, 1245, 1280, 1280, 1370, 1370, 3282, 3282, 3329, 3329]}}, "density_of_states": {"bin_width_cm-1": 200, "percent_of_modes": [26, 13, 21, 9, 5, 9, 11, 0, 0, 0, 0, 0, 0, 0, 0, 0, 5]}, "mean_frequency_cm-1": 701, "mean_frequency_by_element_cm-1": {"Mg": 308, "H": 1631, "S": 693, "O": 519}, "debye_temperature_of_the_mean_frequency_K": 1344, "widest_gap_cm-1": 1905, "branch_groups": [{"branches": 24, "range_cm-1": [0, 266], "kinetic_energy_percent": {"O": 78, "S": 16}}, {"branches": 14, "range_cm-1": [290, 448], "kinetic_energy_percent": {"O": 61, "Mg": 32}}, {"branches": 16, "range_cm-1": [555, 660], "kinetic_energy_percent": {"O": 60, "H": 23, "S": 16}}, {"branches": 4, "range_cm-1": [885, 923], "kinetic_energy_percent": {"O": 69, "S": 30}}, {"branches": 4, "range_cm-1": [1077, 1117], "kinetic_energy_percent": {"O": 82, "S": 17}}, {"branches": 12, "range_cm-1": [1150, 1373], "kinetic_energy_percent": {"O": 41, "H": 30, "S": 29}}, {"branches": 4, "range_cm-1": [3278, 3358], "kinetic_energy_percent": {"H": 94}}], "zero_point_energy_meV_per_atom": 130.3, "vibrational_free_energy_meV_per_atom": {"50 K": 130, "100 K": 129, "200 K": 121, "298 K": 109, "600 K": 42, "1000 K": -93}, "vibrational_entropy_J_per_K_mol_atoms": {"50 K": 1.2, "100 K": 4.2, "200 K": 10.0, "298 K": 15.0, "600 K": 26.9, "1000 K": 37.6}, "isochoric_heat_capacity_J_per_K_mol_atoms": {"50 K": 2.6, "100 K": 6.1, "200 K": 10.9, "298 K": 14.2, "600 K": 19.6, "1000 K": 22.2}, "isochoric_specific_heat_at_298_K_J_per_g_K": 0.848, "mean_on_site_force_constant_N_per_m": {"Mg": 155, "H": 240, "S": 1309, "O": 426}, "rms_displacement_along_one_axis_at_298_K_Å": null, "rms_displacement_along_one_axis_at_0_K_Å": {"Mg": 0.054, "H": 0.141, "S": 0.045, "O": 0.066}, "rms_displacement_by_axis_at_298_K_Å": null}, "structure": {"cell": {"a": 4.936, "b": 8.269, "c": 8.075, "beta": 117.33}, "sites": [["Mg", "2a", 0, 0, 0], ["H", "4e", 0.4295, -0.0213, 0.6432], ["S", "4e", 0.3333, 0.1758, 0.772], ["O", "4e", 0.0848, 0.1182, 0.8048], ["O", "4e", 0.2914, 0.1551, 0.2111], ["O", "4e", 0.3217, 0.0831, 0.6004], ["O", "4e", 0.3679, 0.6502, 0.5701]], "relaxed_in": "r²SCAN", "starting_structure": "a measured one from the Crystallography Open Database"}, "ground_state": {"method": "r²SCAN", "program": "dft", "energy_above_hull_meV_per_atom": 0, "magnetic_order": "none"}, "notes_on_the_results": {"notes": ["The zone's boundary is listed only where a wave doubles the cell. The softest mode there has 74% of its kinetic energy on O, 13% on S and 10% on Mg.", "In the interpolation, a few waves near zero frequency give 23% of the atoms' mass-weighted mean square displacement when warm. So the displacements at 298 K are unsettled and may be far off, and those at 0 K and the sums at 50 to 200 K are less sure than the rest."]}, "run_times": {"this_property": ["r²SCAN single point, 43 runs (26 atoms, 32 k-points): 18 to 25 s each on 4 vCPUs (AMD EPYC), summing to 15 min.", "r²SCAN single point, 143 runs (52 atoms, 16 k-points): 10 to 18 s each on 16 vCPUs (AMD EPYC), summing to 31 min.", "r²SCAN DFPT permittivity and Born charges with their ground state (26 atoms, 36 k-points, further k-points of its own for the field's response): 15 s on 16 vCPUs (AMD EPYC).", "phonopy, phonon spectrum and thermal properties from given force constants (26 atoms): 8 s on 4 vCPUs (AMD EPYC).", "phonopy, phonon density of states from given force constants (26 atoms): 4 s on 4 vCPUs (AMD EPYC).", "phonopy, phonon dispersion from given force constants (26 atoms): 1 s on 4 vCPUs (AMD EPYC).", "Together these used 9.4 vCPU-hours."]}}